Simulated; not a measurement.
{"material": "amorphous SiO₂/largely crystalline HfO₂ with an oxide layer of 75% Ba and 25% La", "family": "dipole layers between amorphous silica and largely crystalline hafnia", "design": {"dopant": "Ba", "codopant": "La", "share": 25}, "added_cations_1e14_per_cm2": {"Ba": 5.44, "La": 1.81}, "method": "Learned potentials made this structure. NEP89 quenched the two films, and PET-MAD relaxed them, and then, with every mass set to 25 u, melted the middle of the stack at 5000 K, held it at 3200 K for 4.5 ps, cooled it to 1400 K in 9 ps and then to 100 K, and relaxed it. r²SCAN at 500 eV (PAW, Γ point, dipole correction) then relaxed it for up to 12 steps, towards 0.12 eV/Å. Atoms tagged 0 stayed where the potentials put them, and those tagged 2 moved as one body. The undoped stacks' and crystalline oxides' values were calculated beforehand in the DFT code, with the same PAW files. A threshold shift is the vacuum step of a blank, which is the same stack with a layer of HfO₂, less this stack's.", "check_against_measurements": "This method missed its check: for six elements, differences between mean shifts were 0.32 V off, where 0.25 was allowed and predicting no change gives 0.44. That supports a large change's direction, and not its size. The other quantities are unchecked. No measured shift was compared for Ba.", "limits": "There is no silicon channel, gate metal or fixed charge, and the layer was put at the interface by hand. The potentials have no explicit long-range electrostatics. PET-MAD's energies favour large dipoles more than r²SCAN's do, so it probably exaggerates differences between layers. The slab's free faces can set its gap. The melt's height is fixed by an assumed volume for each oxide, which the added thickness mostly repeats.", "note": "This is one small glass. Its step scatters from glass to glass by 0.6 to 1.2 V, depending on the layer, so only the mean of many is a prediction. A state's shares are as the DFT code divides it among the atoms, and another division would give other shares.", "zero_of_the_shifts": "The blank only adds HfO₂ to HfO₂, which should shift nothing, yet its vacuum step lies 0.26 ± 0.05 V from that of the stack with no layer, for an unknown cause. So the zero of these shifts is unsure by about that much, and those from the blank were mostly more negative than the measured ones.", "threshold_shift_of_all_cells_V": {"mean": -1.266, "standard_error": 0.076, "cells": 128, "mean_from_the_stack_with_no_layer": -1.001}, "r2SCAN": {"vacuum_step_hafnia_less_silica_eV": -0.584, "slab_gap_eV": 3.377, "highest_filled_state_shares": {"O": 0.87, "Si": 0.0, "Hf": 0.02, "Ba": 0.02, "La": 0.09}, "lowest_empty_state_shares": {"O": 0.63, "Si": 0.24, "Hf": 0.01, "Ba": 0.04, "La": 0.08}, "threshold_shift_V": -0.3, "largest_force_left_eV_per_angstrom": 0.119, "dopants": {"Ba": {"effective_coordination_number": 5.03, "oxygen_bond_angstrom": 2.694, "share_of_its_oxygens_on_Si": 0.29, "share_of_its_oxygens_on_Hf": 0.62}, "La": {"effective_coordination_number": 3.78, "oxygen_bond_angstrom": 2.272, "share_of_its_oxygens_on_Si": 0.14, "share_of_its_oxygens_on_Hf": 0.57}}, "Si_O_Si_bridges": 46, "oxygens_on_one_Si": 4, "O_O_bonds": 0}, "structure_from_the_learned_potentials": {"cell_angstrom": [10.5, 10.5, 30.0], "elements": "O Si O O O O Si O O O Si O O Si O O Si Si Si O O Si O O O Si Si O Si O O O Si O O Si Si O O Si O Si O Si O O O O Si Si O O Si O O Si O O Si O O O O O O O Si O O O Si O O O Hf O O O O O Hf O O Hf O O Hf O O O Hf O O O Hf O O O Hf O Hf O O O O O O O O O O O Hf O O Hf Hf Hf O O Hf O O Hf Hf Hf Hf Hf Hf Hf O O O Hf Hf Hf O O O O O O Hf O Ba O O Ba Ba Ba Ba O O O O O La Ba O La O", "tags": "01001000101100110111010010110011010010011000100000010010000101110110111111221222111211221221211221211122211212222211212222212122211111112111121211111111111111111", "positions_angstrom": [[7.891, 5.193, 6.542], [9.348, 1.736, 10.533], [6.822, 0.282, 8.272], [1.609, 0.13, 8.223], [1.706, 2.11, 10.452], [0.536, 1.276, 6.101], [8.693, 3.921, 7.206], [8.406, 7.182, 8.244], [3.573, 8.846, 12.16], [0.491, 7.145, 8.136], [8.872, 4.658, 10.303], [7.815, 1.707, 10.09], [2.058, 3.404, 5.592], [9.74, 7.282, 9.182], [9.694, 6.088, 10.341], [7.107, 8.861, 10.074], [4.563, 2.6, 8.481], [2.345, 7.9, 11.658], [2.157, 5.041, 13.236], [7.363, 4.829, 10.765], [5.439, 8.671, 7.975], [9.993, 9.324, 11.394], [3.94, 5.146, 5.454], [1.858, 6.798, 5.863], [2.511, 4.819, 9.73], [4.308, 0.776, 6.152], [6.019, 5.57, 11.361], [0.965, 8.822, 11.874], [6.03, 9.64, 9.126], [7.02, 7.79, 6.069], [6.15, 9.466, 12.473], [4.35, 0.845, 12.704], [7.302, 1.797, 8.538], [9.866, 8.746, 9.885], [4.41, 7.724, 5.708], [0.564, 7.515, 6.54], [7.165, 8.507, 11.649], [9.622, 7.086, 5.912], [4.414, 2.258, 5.403], [2.716, 3.44, 10.585], [9.804, 0.518, 11.58], [1.221, 1.483, 9.025], [6.127, 2.892, 8.579], [3.434, 6.524, 6.19], [5.573, 4.771, 12.634], [3.928, 3.719, 7.526], [5.436, 10.142, 5.795], [4.317, 1.161, 7.744], [8.194, 6.815, 6.663], [3.628, 3.622, 5.937], [8.135, 2.38, 7.254], [2.234, 6.6, 12.631], [0.884, 2.815, 6.521], [3.536, 6.479, 7.799], [10.12, 1.368, 9.185], [1.424, 10.497, 6.601], [8.848, 4.271, 8.767], [2.868, 0.084, 5.864], [5.616, 8.594, 6.359], [9.552, 3.301, 11.101], [0.703, 9.109, 6.282], [6.714, 6.987, 11.899], [2.657, 3.872, 12.134], [4.925, 10.154, 10.227], [10.112, 3.799, 6.433], [4.061, 2.75, 10.004], [3.442, 6.141, 9.408], [1.507, 2.741, 8.038], [4.903, 5.915, 10.17], [8.701, 8.737, 12.209], [4.694, 10.068, 11.878], [2.666, 7.397, 10.149], [4.691, 5.013, 18.817], [6.706, 8.999, 20.794], [10.08, 0.702, 23.067], [8.332, 10.086, 22.78], [10.1, 1.115, 20.869], [6.58, 9.764, 24.592], [8.331, 7.362, 22.588], [8.328, 2.112, 22.581], [8.569, 2.787, 20.444], [9.564, 6.186, 20.905], [0.92, 1.683, 18.482], [4.829, 8.616, 24.169], [9.939, 9.052, 20.864], [3.41, 8.275, 19.969], [1.328, 8.618, 24.173], [1.328, 4.84, 22.783], [3.441, 2.817, 20.192], [4.829, 10.087, 22.778], [8.329, 3.363, 24.167], [9.559, 10.404, 17.099], [8.33, 4.837, 22.781], [6.336, 4.75, 16.32], [8.399, 7.816, 20.564], [3.08, 2.071, 24.536], [3.084, 7.322, 24.545], [8.627, 3.236, 14.881], [6.579, 5.951, 23.072], [1.708, 4.581, 18.918], [9.971, 8.087, 16.987], [3.169, 0.065, 16.814], [4.827, 4.839, 22.781], [6.576, 7.323, 24.54], [6.578, 2.071, 24.534], [1.114, 7.08, 19.64], [8.723, 7.844, 15.586], [4.825, 7.364, 22.585], [2.514, 0.374, 20.814], [4.827, 2.113, 22.581], [10.076, 2.07, 24.539], [1.329, 10.088, 22.78], [3.079, 0.702, 23.066], [1.326, 7.366, 22.59], [0.966, 9.623, 18.776], [5.329, 6.265, 17.14], [8.331, 8.616, 24.171], [2.827, 6.233, 19.109], [3.078, 9.764, 24.593], [1.326, 2.115, 22.583], [4.828, 3.363, 24.166], [10.081, 9.762, 24.596], [10.076, 7.32, 24.549], [9.578, 10.433, 19.146], [10.079, 5.953, 23.074], [1.472, 2.244, 20.315], [1.327, 3.366, 24.169], [6.581, 0.7, 23.065], [3.078, 5.954, 23.073], [1.534, 8.96, 20.553], [8.747, 8.504, 18.674], [1.028, 1.789, 15.458], [6.577, 3.168, 20.568], [10.342, 5.284, 19.324], [5.303, 7.68, 20.484], [4.855, 4.13, 20.572], [6.578, 4.512, 24.594], [6.536, 6.157, 20.979], [5.841, 7.541, 18.574], [10.482, 3.63, 20.648], [10.282, 6.127, 17.418], [10.078, 4.511, 24.597], [1.237, 0.345, 16.873], [3.077, 4.512, 24.596], [7.696, 5.843, 14.454], [8.712, 4.124, 18.885], [0.641, 4.638, 13.648], [4.818, 2.882, 14.183], [1.486, 4.302, 16.395], [4.565, 0.629, 18.782], [3.255, 8.372, 15.16], [5.639, 7.531, 15.644], [3.109, 4.896, 14.504], [0.996, 8.942, 16.03], [3.515, 5.792, 20.983], [3.297, 6.533, 17.148], [7.638, 2.915, 17.054], [7.024, 9.685, 15.72], [8.139, 1.371, 19.111], [10.262, 2.482, 13.785], [6.103, 1.431, 16.604]]}, "structure_after_r2SCAN": {"cell_angstrom": [10.5, 10.5, 30.0], "elements": "O Si O O O O Si O O O Si O O Si O O Si Si Si O O Si O O O Si Si O Si O O O Si O O Si Si O O Si O Si O Si O O O O Si Si O O Si O O Si O O Si O O O O O O O Si O O O Si O O O Hf O O O O O Hf O O Hf O O Hf O O O Hf O O O Hf O O O Hf O Hf O O O O O O O O O O O Hf O O Hf Hf Hf O O Hf O O Hf Hf Hf Hf Hf Hf Hf O O O Hf Hf Hf O O O O O O Hf O Ba O O Ba Ba Ba Ba O O O O O La Ba O La O", "tags": "01001000101100110111010010110011010010011000100000010010000101110110111111221222111211221221211221211122211212222211212222212122211111112111121211111111111111111", "positions_angstrom": [[7.891, 5.193, 6.542], [9.352, 1.74, 10.517], [6.822, 0.282, 8.272], [1.609, 0.13, 8.223], [1.705, 2.118, 10.443], [0.536, 1.276, 6.101], [8.693, 3.921, 7.206], [8.406, 7.182, 8.244], [3.562, 8.889, 12.082], [0.491, 7.145, 8.136], [8.853, 4.678, 10.301], [7.816, 1.72, 10.084], [2.058, 3.404, 5.592], [9.74, 7.282, 9.182], [9.7, 6.092, 10.33], [7.119, 8.87, 10.042], [4.563, 2.6, 8.481], [2.35, 7.928, 11.602], [2.105, 5.11, 13.187], [7.351, 4.87, 10.771], [5.439, 8.671, 7.975], [9.98, 9.326, 11.377], [3.94, 5.146, 5.454], [1.858, 6.798, 5.863], [2.508, 4.824, 9.718], [4.308, 0.776, 6.152], [5.987, 5.605, 11.355], [0.958, 8.829, 11.846], [6.03, 9.64, 9.126], [7.02, 7.79, 6.069], [6.132, 9.549, 12.396], [4.252, 0.87, 12.668], [7.302, 1.797, 8.538], [9.866, 8.753, 9.861], [4.41, 7.724, 5.708], [0.564, 7.515, 6.54], [7.14, 8.556, 11.626], [9.622, 7.086, 5.912], [4.414, 2.258, 5.403], [2.713, 3.452, 10.591], [9.788, 0.511, 11.538], [1.221, 1.483, 9.025], [6.127, 2.892, 8.579], [3.434, 6.524, 6.19], [5.504, 4.834, 12.623], [3.928, 3.719, 7.526], [5.436, 10.142, 5.795], [4.317, 1.161, 7.744], [8.194, 6.815, 6.663], [3.628, 3.622, 5.937], [8.135, 2.38, 7.254], [2.272, 6.637, 12.561], [0.884, 2.815, 6.521], [3.536, 6.479, 7.799], [10.117, 1.384, 9.16], [1.424, 10.497, 6.601], [8.848, 4.271, 8.767], [2.868, 0.084, 5.864], [5.616, 8.594, 6.359], [9.543, 3.312, 11.072], [0.703, 9.109, 6.282], [6.655, 7.045, 11.868], [2.64, 3.91, 12.126], [4.912, 10.195, 10.18], [10.112, 3.799, 6.433], [4.052, 2.757, 9.997], [3.433, 6.15, 9.405], [1.507, 2.741, 8.038], [4.9, 5.933, 10.133], [8.685, 8.726, 12.168], [4.67, 10.119, 11.834], [2.652, 7.427, 10.088], [4.309, 5.581, 18.695], [6.324, 9.642, 20.505], [9.753, 1.424, 22.895], [8.006, 10.808, 22.608], [9.801, 1.794, 20.662], [6.254, 10.486, 24.42], [8.004, 8.084, 22.416], [8.001, 2.834, 22.408], [8.226, 3.404, 20.28], [9.204, 6.859, 20.713], [0.846, 2.416, 18.257], [4.502, 9.338, 23.997], [9.59, 9.709, 20.7], [3.061, 8.965, 19.797], [1.002, 9.34, 24.0], [1.002, 5.561, 22.61], [3.112, 3.524, 20.153], [4.502, 10.808, 22.605], [8.002, 4.085, 23.994], [9.345, 11.076, 17.001], [8.003, 5.559, 22.608], [6.021, 5.162, 16.254], [8.053, 8.476, 20.403], [2.754, 2.793, 24.364], [2.757, 8.044, 24.373], [8.51, 3.761, 14.886], [6.253, 6.673, 22.899], [1.352, 5.198, 18.848], [9.719, 8.658, 16.866], [2.972, 0.522, 16.772], [4.5, 5.56, 22.609], [6.249, 8.045, 24.368], [6.252, 2.793, 24.362], [0.751, 7.762, 19.41], [8.393, 8.499, 15.544], [4.499, 8.085, 22.413], [2.203, 1.071, 20.667], [4.5, 2.834, 22.408], [9.749, 2.792, 24.367], [1.002, 10.809, 22.608], [2.752, 1.424, 22.893], [0.999, 8.087, 22.418], [0.673, 10.327, 18.685], [4.902, 6.644, 16.961], [8.004, 9.337, 23.999], [2.442, 6.865, 18.935], [2.751, 10.486, 24.42], [0.999, 2.836, 22.41], [4.501, 4.085, 23.994], [9.754, 10.484, 24.424], [9.75, 8.042, 24.376], [9.257, 11.046, 19.012], [9.752, 6.675, 22.902], [1.152, 2.977, 20.146], [1.001, 4.087, 23.996], [6.254, 1.422, 22.892], [2.751, 6.675, 22.901], [1.228, 9.635, 20.438], [8.4, 9.132, 18.483], [0.935, 2.21, 15.281], [6.235, 3.775, 20.401], [9.972, 5.905, 19.163], [4.929, 8.297, 20.265], [4.551, 4.805, 20.482], [6.252, 5.233, 24.422], [6.187, 6.804, 20.806], [5.421, 8.062, 18.324], [10.103, 4.302, 20.522], [9.935, 6.679, 17.233], [9.752, 5.232, 24.424], [1.05, 0.881, 16.787], [2.75, 5.233, 24.424], [7.428, 6.356, 14.49], [8.381, 4.695, 18.706], [0.544, 4.808, 13.462], [4.619, 2.955, 14.241], [1.133, 4.712, 16.306], [4.195, 1.379, 18.798], [3.026, 8.98, 15.003], [5.316, 7.887, 15.491], [2.96, 4.957, 14.518], [0.757, 9.49, 15.929], [3.208, 6.526, 20.806], [2.886, 7.01, 16.952], [7.371, 3.36, 16.91], [6.521, 9.91, 16.54], [7.773, 1.93, 18.996], [9.984, 2.764, 13.734], [5.774, 1.923, 16.49]]}, "run_times": ["melt and quench of 2 cells with the learned potential PET-MAD, 64 runs (161 atoms): 2,527 to 5,559 s each on 4 vCPUs (AMD EPYC, Intel Xeon).", "r²SCAN relaxation, 128 runs (161 atoms): 138 to 1,475 s each on 16 vCPUs (AMD EPYC, Intel Xeon).", "HSE06 single point, 4 runs (161 atoms): 414 to 770 s each on 16 vCPUs (AMD EPYC, Intel Xeon)."]}